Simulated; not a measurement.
{"formula": "RbHgSbSe3", "space_group": "P2_1/c", "property": "orbital make-up of the electronic states", "method": {"name": "r²SCAN+rVV10, with Löwdin's projections of the states", "program": "our DFT code", "known_error": "In our tests on 61 crystals, our DFT code and VASP agreed within 0.05 eV on a centre and 1 point on a share nine times in ten, but another choice of orbitals often changes a share by 10 to 60% of itself, and typically moves a centre by 0.1 eV, or by 0.3 for an early metal's d and 0.7 for a metal's p."}, "notes": ["Our DFT code projects the states on free atoms' orbitals, made orthogonal by Löwdin's method, and our own script averages over energy, so counts and shares are approximate.", "A shell's centre is the mean energy of the middle 80% of its filled states, over all its element's atoms, and its marks are the means around their 10% and 90% points. Its count includes its share of the bonds, so a formally empty shell has one too.", "Energies are from the valence-band top, and states are counted down to −17 eV. A shell may have gaps between its marks, so its centre is a mean and needn't be a level. Weight in a distant band can pull a mark far out, and the centre too.", "The shares of the highest filled and the lowest empty state are means over any states that are degenerate with them. Those within 0.3 eV can differ, since a flatter band nearby can outweigh that state.", "These states are calculated without spin–orbit coupling, which would split Hg 5d, Rb 4p, Sb 5p and Se 4p.", "The remaining notes are on the crystal's structure and ground state.", "The gap in r²SCAN+rVV10 is typically 20 to 30% too narrow, by our tests."], "caution": "Some of these results are doubtful; see the notes after them.", "structure": {"cell": {"a": 7.716, "b": 11.276, "c": 8.885, "beta": 106.77}, "sites": [["Rb", "4e", 0.0083, 0.2364, 0.3786], ["Hg", "4e", 0.411, 0.7488, 0.4779], ["Sb", "4e", 0.4367, 0.0014, 0.2334], ["Se", "4e", 0.2241, 0.5504, 0.4558], ["Se", "4e", 0.2233, 0.5519, 0.9044], ["Se", "4e", 0.3647, 0.2295, 0.2165]], "relaxed_in": "r²SCAN+rVV10", "starting_structure": "a measured one from the Crystallography Open Database"}, "values": {"filled_shells": {"Rb 4p": {"electrons_per_atom": 6.0, "centre_eV": -10.77, "lower_mark_eV": -10.8, "upper_mark_eV": -10.7}, "Hg 5d": {"electrons_per_atom": 10.0, "centre_eV": -6.58, "lower_mark_eV": -6.8, "upper_mark_eV": -5.8}, "Sb 5s": {"electrons_per_atom": 1.8, "centre_eV": -8.22, "lower_mark_eV": -13.4, "upper_mark_eV": -1.4}, "Sb 5p": {"electrons_per_atom": 2.6, "centre_eV": null, "lower_mark_eV": null, "upper_mark_eV": -1.3}, "Se 4p": {"electrons_per_atom": 4.8, "centre_eV": -2.0, "lower_mark_eV": -5.3, "upper_mark_eV": -0.5}}, "shares_within_0.3_eV_of_the_valence_band_top_percent": {"Se 4p": 77, "Sb 5s": 10, "Sb 5p": 8, "Hg 5d": 1, "the rest": 3}, "shares_within_0.3_eV_of_the_conduction_band_bottom_percent": {"Se 4p": 33, "Sb 5p": 2, "the rest": 64}, "shares_of_the_highest_filled_state_percent": {"Se 4p": 76, "Sb 5s": 11, "Sb 5p": 10, "Hg 5d": 1, "the rest": 2}, "shares_of_the_lowest_empty_state_percent": {"Se 4p": 30, "Sb 5p": 1, "the rest": 69}}, "ground_state": {"method": "r²SCAN+rVV10", "program": "our DFT code", "energy_above_hull_meV_per_atom": 0, "magnetic_order": "none"}, "notes_on_the_results": {"notes": ["Part of Sb 5p lies far down, among the s bands, which pull its lower mark down to −11.1 eV, and can pull its centre too, which comes out at −3.75 eV, so neither is given as a value.", "The highest energy at which Rb 4p holds most of the states is −10.62 eV, and the next band begins 1.70 eV above that.", "The rest of the states lies in shells that aren't named, such as most elements' outer s, or in no orbital, as between the atoms. At the conduction-band bottom it is so large that the named shells are a poor description. Most metals' empty p shells aren't projected on, so their neighbours' counts and shares take in part of that weight."]}, "run_times": {"this_property": ["Our DFT code, r²SCAN+rVV10 single point with density of states (24 atoms, 36 k-points, 280-point k-mesh for the density of states): 2.4 min on 16 vCPUs (AMD EPYC)."]}}